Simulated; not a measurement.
{"step": "Co(tmeda)* → Co(CH3N(CH3)CH2CHN(CH3)CH3)* + H*", "abbreviations": {"tmeda": "tetramethylethylenediamine, C6H16N2"}, "face": "CoAl(110)", "about": "Part of a network of reactions for the thermal atomic layer deposition of CoAl on itself. The slab was cut from the crystal at rev-vdW-DF2's lattice (a = 2.839 Å), and is 6.2 Å thick, with its lowest 50% of atoms held and Al and Co outermost. It's the face that NiAl and RhAl have lowest in rev-vdW-DF2, and its surface energy is 5% above that of CoAl's own lowest, (210), at the middle of the film's range of chemical potentials. In rev-vdW-DF2's tests of this slab with Cl, CO and an adatom, a finer k-mesh than the energies' moved an energy of adsorption by up to 0.02 eV (0.8%), a wider cell (where the site was the same) by 0.006 eV (0.3%), and more held layers by 0.04 eV (1.9%), where the percentages are of those energies' mean size. The clean slab has no moment in rev-vdW-DF2, but r²SCAN+rVV10 has a magnetic state that is 41 meV an atom lower, which isn't used.", "method": "Plane-wave PAW DFT in our DFT code. rev-vdW-DF2 made the structures and vibrations, from starts that learned potentials proposed, and r²SCAN+rVV10, optB88-vdW and RPBE are single points on those structures. optB88-vdW is close kin to rev-vdW-DF2, so their agreement shows little, and RPBE has no dispersion, so it binds large fragments too weakly. A star marks what is adsorbed. Each fragment is alone in its cell on a clean face, where a film that grows is crowded and rough. Energies are electronic, with no zero-point energy unless they say so. The slab is Al32Co32, with its lowest 32 atoms held, in a cell of 0.91 nm² by 25 Å, with a dipole correction. Its k-mesh is 2×2 shifted for structures and 3×3 shifted for energies, which are extrapolated from a Gaussian smearing of 0.2 eV. Each energy had a search for lower electronic states. rev-vdW-DF2's also tested for a magnet, and the other methods have spin only where it found one. Wavenumbers are with the slab held still, so by the reduced mass the stretch of a bond to one of its atoms is too low, by up to about half where that atom is much the lighter. Reactants and products are each at their lowest found, and apart, from runs that aren't among those timed here. Atoms count as bonded within 1.22 times the sum of their covalent radii plus 0.1 Å, and hollows of different stacking aren't told apart.", "search": "The learned potential PET-MAD began 18 scans and 40 guesses with the bonds half made, and refined the lowest, which it also tried at 24 other places. Another learned potential climbed from 32 copies of the lowest tops. DFT tried 4 of the lowest paths, and a lower one may exist. Moves between sites and conformers are taken to be faster than the step. One calculator jumped between all these structures, which is the likely cause of any warning on its trajectory's energy.", "known_errors": ["Against 15 barriers of small molecules on Ru, Rh, Ir and NiAl, derived from measurements (three are those of functionals that match molecular beams, one of them RPBE), the mean absolute error was 0.41 eV (46% of the mean size) in rev-vdW-DF2, 0.50 (55%) in r²SCAN+rVV10, 0.35 (39%) in optB88-vdW and 0.16 (18%) in RPBE. On average rev-vdW-DF2 put the 7 from the gas 0.56 eV (77%) too low, the 5 splittings on the surface 0.29 eV (31%) too low and the 3 recombinations 0.28 eV (22%) too high. In rev-vdW-DF2, 29 differences between them of over 0.2 eV (0.87 on average) were 58% off, and 86% had the right sign. So rev-vdW-DF2 missed our pass mark (0.2 eV and 25%, with differences under 50% off and 85% right in sign). RPBE met it. Trends between faces are barely tested. No measured case had a halogen, a precursor or a large ligand, or was on Mo or a silicide.", "In all 26 whole reactions that were checked against tabulated enthalpies (of metal halides, carbonyls and RuO₄), all four methods put the way from the gaseous precursor to the film too far uphill, by a mean 1.6 to 1.9 eV a molecule (47% to 57% of the mean size). Their spread doesn't show this error, and how it's shared among the steps is unknown.", "A random 162 steps were searched again on PET-MAD alone, about three times as hard and from another seed. In rev-vdW-DF2 its top was over 0.1 eV lower (about 14% of a typical barrier) in 24, and that much higher in 11. Only 10 of the lower ones were converged saddles that lead to the products, and those were at most 0.5 eV lower.", "As a test of the program alone, VASP made r²SCAN+rVV10 single points on the same structures for 1099 steps of smaller fragments without spin. Its barriers differed from our DFT code's by a mean 0.004 eV (0.6% of their mean size), and by at most 0.03."], "outcome": "The top is a saddle that was converged on DFT's forces, with a negative curvature along its mode. DFT relaxations from its two sides gave the structures before and after it. Those could stop at 0.05 eV/Å, so either may be a shelf and no true minimum.", "top_above_the_reactants_eV": {"rev-vdW-DF2": 0.99, "optB88-vdW": 1.09, "RPBE": 1.29}, "reaction_energy_eV": {"rev-vdW-DF2": 0.14, "optB88-vdW": 0.22, "RPBE": 0.45, "signs": "agree"}, "rates": {"about": "By transition-state theory, at kT/h over the highest in free energy of the top and the two sides, with no tunnelling, diffusion or count of equivalent paths. Where two fragments meet, a constant is per site, and is to be multiplied by both coverages. The adsorbate's atoms vibrate harmonically on a rigid slab, with imaginary modes and those under 50 cm⁻¹ raised to that, which understates the entropy of what is loosely bound.", "°C": [200, 300, 400], "forward": {"rev-vdW-DF2_zero_point_change_to_the_top_eV": -0.17, "rev-vdW-DF2_prefactor_over_the_top_at_300_°C_per_s": "8.3e+12", "log10_rate_constant_per_s": {"rev-vdW-DF2": [4.1, 5.7, 6.9], "r²SCAN+rVV10": [2.9, 4.7, 6.0], "optB88-vdW": [3.1, 4.9, 6.1], "RPBE": [1.0, 3.1, 4.6], "range": [3.1, 2.6, 2.3], "range_without_RPBE": [1.2, 1.0, 0.9]}}, "backward": {"rev-vdW-DF2_zero_point_change_to_the_top_eV": 0.0, "rev-vdW-DF2_prefactor_over_the_top_at_300_°C_per_s": "8.4e+12", "log10_rate_constant_per_s": {"rev-vdW-DF2": [3.9, 5.5, 6.6], "r²SCAN+rVV10": [2.8, 4.6, 5.8], "optB88-vdW": [3.6, 5.3, 6.4], "RPBE": [4.0, 5.6, 6.7], "range_without_RPBE": [0.9, 0.8]}}}, "in_rev-vdW-DF2": {"apart": {"Co(tmeda)*": "Co to 2 Al and 2 Co", "Co(CH3N(CH3)CH2CHN(CH3)CH3)*": "Co to 2 Al and 2 Co; N to 1 Al", "H*": "H to 2 Co"}, "along_the_path": {"before": {"eV_against_the_top_on_the_structures_mesh": -0.57, "bonded": "Co to 2 Al and 2 Co"}, "top": {"eV_against_the_top_on_the_structures_mesh": 0.0, "parting_C11–H13_Å": 1.41, "bonded": "Co to 2 Al and 2 Co"}, "after": {"eV_against_the_top_on_the_structures_mesh": -0.55, "parting_C11–H13_Å": 2.42, "bonded": "Co to 2 Al and 2 Co; H to 1 Co; N to 1 Al"}}, "at_the_top": {"bonds_to_the_slab_Å": {"Co1–Co(s)": [2.23, 2.28], "Co1–Al(s)": [2.53, 2.56]}, "own_bonds_Å": {"Co1–N6": 1.96, "C2–N6": 1.47, "N6–C7": 1.47, "Co1–C11": 2.04, "N6–C11": 1.47, "Co1–H13": 1.6, "C11–C14": 1.52, "C14–N17": 1.47, "N17–C18": 1.47, "N17–C22": 1.47}, "bader_charge_e": -0.33, "bader_charges_e": {"Co1": -0.25, "C2": 0.32, "N6": -0.98, "C7": 0.31, "C11": 0.18, "C14": 0.33, "N17": -1.01, "C18": 0.29, "C22": 0.3}, "work_function_eV": {"clean": 5.0, "with_it": 2.85}, "d_band_centre_of_the_bonded_atoms_when_clean_eV": -0.72, "moment_of_the_cell_μB": 2.44, "largest_move_of_a_slab_atom_Å": 0.2, "wavenumbers_cm-1": "805i 44 60 66 92 103 124 141 161 168 181 206 236 243 268 283 292 318 348 402 442 455 489 493 582 676 808 846 952 993 1000 1017 1022 1057 1077 1083 1120 1132 1146 1152 1198 1234 1248 1263 1317 1365 1383 1391 1405 1414 1417 1419 1424 1429 1438 1439 1442 1446 1453 1681 2796 2841 2853 2886 2892 2952 2955 2970 2980 2999 3001 3009 3014 3040 3046", "structure_Å": "Co1 0.00 0.00 1.53; C2 -0.47 1.07 4.20; H3 -0.05 2.07 4.06; H4 -0.49 0.82 5.28; H5 -1.49 1.06 3.81; N6 0.35 0.10 3.45; C7 1.75 0.12 3.91; H8 2.38 -0.50 3.25; H9 1.83 -0.23 4.95; H10 2.12 1.15 3.84; C11 -0.31 -1.17 3.17; H12 -1.28 -1.21 3.68; H13 -0.78 -1.35 1.86; C14 0.51 -2.44 3.38; H15 1.50 -2.33 2.93; H16 0.64 -2.61 4.48; N17 -0.10 -3.63 2.77; C18 0.73 -4.80 3.12; H19 0.35 -5.68 2.58; H20 0.71 -4.99 4.21; H21 1.76 -4.62 2.78; C22 -1.48 -3.85 3.23; H23 -2.15 -3.08 2.84; H24 -1.84 -4.81 2.83; H25 -1.54 -3.88 4.34; Al(s) -1.72 1.14 0.02; Al(s) 1.60 -1.20 -0.01; Co(s) -0.91 -1.23 -0.17; Co(s) 0.78 1.18 -0.19"}}, "doubts": ["Some of these results are doubtful; see the notes after them."], "notes_on_the_results": {"doubts": ["Co(tmeda)* has a moment, but r²SCAN+rVV10 would make the whole slab a magnet. So that method ran without spin, and its energy includes rev-vdW-DF2's change with spin, of -0.63 eV.", "Co(tmeda)* has a moment in RPBE that differs from rev-vdW-DF2's by over 2 μB, so that energy may include the slab's own magnetism.", "Co(CH3N(CH3)CH2CHN(CH3)CH3)* has a moment, but r²SCAN+rVV10 would make the whole slab a magnet. So that method ran without spin, and its energy includes rev-vdW-DF2's change with spin, of -0.09 eV.", "The top has a moment, but r²SCAN+rVV10 would make the whole slab a magnet. So that method ran without spin, and its energy includes rev-vdW-DF2's change with spin, of -0.09 eV.", "The top has a moment in RPBE that differs from rev-vdW-DF2's by over 2 μB, so that energy may include the slab's own magnetism."]}, "run_times": ["a search for a fragment's poses with the learned potential PET-MAD (89 atoms): 579 s on 16 vCPUs (Intel Xeon).", "a search for a step's saddles with the learned potential PET-MAD (89 atoms): 710 s on 16 vCPUs (AMD EPYC).", "rev-vdW-DF2 search for a saddle and its ends in our DFT code, with the learned potential PET-MAD choosing the steps, 2 runs (89 atoms): 3,297 to 4,052 s each on 16 vCPUs (AMD EPYC, Intel Xeon).", "rev-vdW-DF2 relaxation of a slab in our DFT code (64 atoms): 17 s on 16 vCPUs (AMD EPYC).", "rev-vdW-DF2 single point on a slab in our DFT code, with a search for lower electronic states, 4 runs (64 to 89 atoms): 11 to 290 s each on 16 vCPUs (AMD EPYC, Intel Xeon).", "r²SCAN+rVV10 single point on a slab in our DFT code, with a search for lower electronic states, 2 runs (64 to 89 atoms): 66 to 122 s each on 16 vCPUs (AMD EPYC).", "optB88-vdW single point on a slab in our DFT code, with a search for lower electronic states, 2 runs (64 to 89 atoms): 23 to 1,413 s each on 16 vCPUs (AMD EPYC, Intel Xeon).", "RPBE single point on a slab in our DFT code, with a search for lower electronic states, 2 runs (64 to 89 atoms): 18 to 592 s each on 16 vCPUs (AMD EPYC).", "searches for saddles and their ends with a learned potential, and not DFT (89 atoms): 25 s on one shared H100.", "rev-vdW-DF2 force constants of an adsorbate by finite differences in our DFT code, 5 runs (89 atoms): 477 to 2,061 s each on 16 vCPUs (AMD EPYC, Intel Xeon)."]}